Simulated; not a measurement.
{"formula": "FeCo5", "space_group": "Cmmm", "property": "plasma frequency and Fermi velocity", "method": {"name": "r²SCAN", "program": "The DFT code and BoltzTraP2 26.3.1", "known_error": "In our tests on 28 metals, its plasma frequencies missed the measured ones by 13% in the median and were mostly too high, most of all in the magnets Fe and FeSn, at 1.7 and 2.6 times the measured."}, "notes": ["BoltzTraP2 interpolated the bands from 516 irreducible k-points. The sums over the Fermi surface are at 300 K, without spin–orbit coupling. The plasma frequency is Drude's, unscreened. All electrons are taken to have one mean free path λ, which isn't calculated. Correlations that make electrons heavier are left out.", "These are the figures of the magnetic order that is given, and can change much with that order.", "The remaining notes are on the crystal's structure and ground state.", "r²SCAN puts the magnetic metals Cr, Fe and Co too low in energy beside many of their compounds, so one that has been made can seem unstable, most of all where that element is among its competing phases.", "r²SCAN can give a metal moments that are too large, or that the real one lacks, and can choose the wrong order."], "structure": {"cell": {"a": 3.508, "b": 10.685, "c": 3.518}, "sites": [["Fe", "2a", 0, 0, 0], ["Co", "2c", 0.5, 0, 0.5], ["Co", "4i", 0, 0.3293, 0], ["Co", "4j", 0, 0.1695, 0.5]], "relaxed_in": "r²SCAN", "starting_structure": "a calculated one from the Alexandria database"}, "values": {"plasma_frequency_eV": 7.02, "rms_fermi_velocity_1e5_m_per_s": 6.11, "resistivity_times_mean_free_path_1e-16_ohm_m2": 7.7, "lowest_plasma_frequency_eV": 6.82, "highest_plasma_frequency_eV": 7.13, "resistivity_times_mean_free_path_along_best_axis_1e-16_ohm_m2": 7.1, "resistivity_times_mean_free_path_along_worst_axis_1e-16_ohm_m2": 9.1, "spin_polarisation_of_current_percent": 54}, "ground_state": {"method": "r²SCAN", "program": "dft", "energy_above_hull_meV_per_atom": 59, "magnetic_order": "ferromagnetic"}, "notes_on_the_results": {"notes": ["The plasma frequency is 7.13 eV along a, 7.11 along c and 6.82 along b, with a root mean square of 7.02.", "The resistivity times λ is 7.10 × 10⁻¹⁶ Ω m² along a, 7.19 along c and 9.10 along b, with a harmonic mean of 7.70.", "The mean plasma frequency is 6.17 eV for the majority spin and 3.35 eV for the minority spin, which add in squares. In these sums the two spins have 0.12 and 0.43 states per eV and atom, with root-mean-square velocities of 11.4 and 3.30 × 10⁵ m/s. With one relaxation time, the current's spin polarisation is 54%, in favour of the majority spin."]}, "run_times": {"this_property": ["r²SCAN single point with band energies, 3 runs (6 atoms, 1,344 k-points, spin-polarised): from 14 s (bands at 516 k-points) to 20 s (bands at 320 k-points) on 16 vCPUs (AMD EPYC), summing to 53 s.", "BoltzTraP2, band interpolation and Boltzmann transport, 2 runs (6 atoms): 23 s (16 bands, 216 irreducible k-points) and 28 s (17 bands, 516 irreducible k-points) on 4 vCPUs (AMD EPYC).", "Together these used 18 vCPU-minutes."]}}